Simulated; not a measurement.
{"formula": "C9H18CoN3OS2", "space_group": "P-1", "property": "spin–orbit splittings at the band edges", "method": {"name": "r²SCAN with spin–orbit coupling", "program": "dft", "known_error": "In our tests on 11 semiconductors with no atom heavier than tellurium, r²SCAN's split-off energies were typically 5% under the measured ones (in Carrier and Wei, arXiv:cond-mat/0403409), while its gaps are usually too narrow, and its spin splittings have had only one test against measurement (Sakano et al., arXiv:1205.3005)."}, "notes": ["The bands, and so the gap, were made self-consistent with spin–orbit coupling, with no atom moved.", "The crystal has an inversion, which with time reversal keeps every level twofold, so no band's spins are split.", "Coordinates of k are in the reciprocal axes of the conventional cell."], "caution": "The crystal's structure or ground state is in some doubt; see the notes after the results.", "structure": {"cell": {"a": 7.278, "b": 7.967, "c": 11.624, "alpha": 99.47, "beta": 100.31, "gamma": 113.82}, "sites": [["N", "2i", 0.1012, 0.1692, 0.2972], ["N", "2i", 0.1816, 0.4208, 0.1793], ["N", "2i", 0.2792, 0.1288, 0.1119], ["H", "2i", -0.0115, 0.2289, 0.4459], ["H", "2i", 0.0354, 0.0683, 0.6331], ["H", "2i", 0.0395, 0.7965, 0.9691], ["H", "2i", 0.1093, 0.5951, 0.6806], ["H", "2i", 0.0929, 0.571, 0.4452], ["H", "2i", 0.0878, 0.9009, 0.2523], ["H", "2i", 0.109, 0.0188, 0.8654], ["H", "2i", 0.1464, 0.6735, 0.8822], ["H", "2i", 0.1224, 0.6494, 0.2487], ["H", "2i", 0.221, 0.9078, 0.7745], ["H", "2i", 0.1801, 0.5982, 0.0632], ["H", "2i", 0.2594, 0.3709, 0.4671], ["H", "2i", 0.2499, 0.4154, 0.0123], ["H", "2i", 0.308, 0.1338, 0.5159], ["H", "2i", 0.3194, 0.9296, 0.44], ["H", "2i", 0.3482, 0.6465, 0.3363], ["H", "2i", 0.4327, 0.2987, 0.9247], ["H", "2i", 0.4838, 0.2128, 0.7908], ["Co", "2i", 0.3544, 0.303, 0.246], ["C", "2i", 0.0343, 0.733, 0.8775], ["C", "2i", 0.0569, 0.4614, 0.3636], ["C", "2i", 0.0826, 0.8851, 0.8067], ["C", "2i", 0.1055, 0.3081, 0.4023], ["C", "2i", 0.102, 0.0005, 0.334], ["C", "2i", 0.1854, 0.5586, 0.2843], ["C", "2i", 0.2692, 0.522, 0.0916], ["C", "2i", 0.3039, 0.0566, 0.4275], ["C", "2i", 0.4972, 0.6583, 0.1475], ["O", "2i", 0.4004, 0.0799, 0.0804], ["S", "2i", 0.3698, 0.4575, 0.7695], ["S", "2i", 0.4762, 0.7936, 0.6243]], "relaxed_in": "r²SCAN+rVV10", "starting_structure": "a measured one from the Crystallography Open Database"}, "values": {"r²SCAN_gap_without_the_coupling_eV": 1.46, "r²SCAN_gap_with_the_coupling_eV": 1.46, "valence_top_at": "zone-boundary point k = (0.5, −0.5, 0)", "conduction_bottom_at": "zone-boundary point k = (0, 0.5, 0)", "valence_spin_splitting_meV": 0, "valence_spin_splitting_coefficient_α_eV_Å": 0, "conduction_spin_splitting_meV": 0, "conduction_spin_splitting_coefficient_α_eV_Å": 0}, "ground_state": {"method": "r²SCAN+rVV10", "program": "dft", "energy_above_hull_meV_per_atom": 215, "magnetic_order": "none"}, "notes_on_the_results": {"notes": ["Without the coupling, neither edge is a threefold level that lies clear of the other bands, so no split-off energy is given.", "The remaining notes are on the crystal's structure and ground state.", "In our tests on crystals of molecules, so narrow a gap in r²SCAN+rVV10 was typically 40 to 50% narrower than HSE06's."]}, "run_times": {"this_property": ["r²SCAN single point, 2 runs (68 atoms): 9 s (18 k-points) and 18 s (75 k-points) on 16 vCPUs.", "r²SCAN single point with band energies, 2 runs (68 atoms, 18 k-points): 39 s (bands at 68 k-points) and 42 s (bands at 95 k-points) on 16 vCPUs (Intel Xeon).", "r²SCAN+SOC single point with band energies (68 atoms, 18 k-points, with a search for the band edges over many further k-points): 59 s on 16 vCPUs (Intel Xeon).", "Together these used 45 vCPU-minutes."]}}